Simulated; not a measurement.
{"formula": "HfTi7N8", "space_group": "Fm-3m", "property": "electron–phonon coupling and superconductivity", "method": {"name": "Harmonic phonons and their coupling to the electrons by linear response in r²SCAN, without spin–orbit coupling, and then the isotropic Eliashberg equations, with an assumed μ* of 0.13, the conventional value (arXiv:cond-mat/9604124), which we take at the phonons' root mean square energy", "program": "dft", "known_error": "In our tests on 39 superconductors it gave 0.3 to 5.5 times the measured transition temperature, and typically 1.3 times, on 20 its λ was typically 1.5 times the value inferred from experiment, and a few metals that hardly superconduct, or don't, got transitions of up to 12 K."}, "notes": ["The mesh of phonons stands for a supercell 12 Å wide. The electrons' smearing of 0.4 eV, with which the phonons were calculated, can hide a weak charge-density wave.", "Our own script gets the gap at 0 K, which is Δ and not 2Δ, from the isotropic transition by Mitrović's fit, the coherence length from that gap, and the penetration depth from λ and the plasma energy, as means over directions for a crystal without defects."], "structure": {"cell": {"a": 8.554}, "sites": [["Hf", "4a", 0, 0, 0], ["Ti", "4b", 0.5, 0.5, 0.5], ["Ti", "24d", 0, 0.25, 0.25], ["N", "8c", 0.25, 0.25, 0.25], ["N", "24e", 0.254, 0, 0]], "relaxed_in": "r²SCAN", "starting_structure": "an ordered model of a disordered alloy, made by putting other elements into a structure from the Materials Project or the Crystallography Open Database and relaxing it with the learned potential PET-OMat"}, "values": {"electron_phonon_coupling_lambda": 0.81, "lambda_by_the_element_that_moves": {"Hf": 0.07, "Ti": 0.54, "N": 0.19}, "three_lowest_branches_share_of_lambda_percent": 8, "most_strongly_coupled_share_of_the_zone_that_gives_half_of_lambda_percent": 42, "superconducting_temperature_K": 13, "superconducting_temperature_at_other_mu_star_K": {"0.10": 16, "0.16": 9.8}, "superconducting_temperature_anisotropic_K": 13, "superconducting_temperature_by_mcmillans_formula_K": 14, "superconducting_temperature_by_allen_and_dynes_formula_K": 14, "superconducting_gap_meV": 2.0, "gap_spread_percent": 35, "london_penetration_depth_nm": 38, "coherence_length_nm": 38, "sommerfeld_coefficient_with_phonon_enhancement_mJ_per_K2_per_mol_of_formula_units": 28, "states_of_both_spins_at_fermi_level_per_eV_per_atom": 0.41, "plasma_energy_eV": 7.0, "root_mean_square_fermi_speed_1e6_m_per_s": 0.67, "coupling_weighted_logarithmic_mean_phonon_energy_meV": 31, "coupling_weighted_root_mean_square_phonon_energy_meV": 39, "lambda_times_mean_square_phonon_energy_meV2": 1200, "phonon_energy_below_which_half_of_lambda_lies_meV": 28, "highest_phonon_energy_meV": 82}, "ground_state": {"method": "r²SCAN", "program": "dft", "energy_above_hull_meV_per_atom": 19, "magnetic_order": "none"}, "notes_on_the_results": {"notes": ["The anisotropic transition temperature is from equations that let the gap vary over the Fermi surface, and follow the density of states away from the Fermi level. At a quarter of that temperature, the middle 90% of the states at the Fermi level have gaps of 1.66 to 2.40 meV, a spread of 35% of their mean.", "With an eighth of the points on the mesh for the Fermi surface, λ comes out within 1%, and the transition 0.2 K lower. The full mesh's density of states is within 3% of the converged one. The phonons' own mesh wasn't refined."]}, "run_times": {"this_property": ["r²SCAN single point, 2 runs (16 atoms): 6 s (4×4×4 k-mesh) and 9 s (8×8×8 k-mesh) on 4 vCPUs (AMD EPYC).", "r²SCAN relaxation (16 atoms, 6×6×6 k-mesh, 2 steps): 8 s on 4 vCPUs (AMD EPYC).", "r²SCAN DFPT electron–phonon coupling with its ground state, Boltzmann resistivity and Eliashberg equations (16 atoms, 6×6×6 k-mesh, 2×2×2 q-mesh, 14×14×14 fine k- and q-mesh): 30 min on 60 vCPUs (Intel Xeon).", "Together these used 30 vCPU-hours."]}}